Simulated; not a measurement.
{"formula": "LaInO3", "space_group": "P2_1/m", "property": "lattice thermal conductivity", "of": {"temperature_K": 600}, "method": {"name": "the phonons' Boltzmann equation with three-phonon, four-phonon and isotope scattering, and wave-like tunnelling between branches, on forces from r²SCAN", "program": "The DFT code, phono3py 4.13 and FourPhonon 1.3, with our own scripts for the force constants", "known_error": "In our test of r²SCAN near 300 K on 7 crystals with such strongly damped phonons, it was typically a factor of 1.4 from the measured value, and mostly too low."}, "notes": ["The crystal is taken as perfectly ordered, and any mixing of its elements on one kind of site, as in a solid solution, would usually lower the conductivity, and greatly if their masses differ widely.", "The conductivity is a mean over directions, for the perfect lattice as it is at 0 K, whether or not that survives to this temperature.", "The force constants were fitted to the forces in 142 randomly displaced supercells, with Born charges found by perturbation theory with r²SCAN.", "The strongest bonds set the cubic forces' share, which says little of a loosely held atom.", "The carriers' medians are weighted by the heat that each mode carries, and that of the free path needn't be the product of the other two. These medians follow whichever modes still carry the heat, so more scattering can raise them.", "The carriers' speed along a direction is only its part that way, and the figures that name no direction are of the mean.", "Branches are counted from the lowest at each wavevector.", "The phonons' mesh has 1,053 wavevectors, and a listed mode's share of the heat is that of all its equivalent wavevectors together. The modes nearest Γ also stand for the longer waves that the mesh misses, so their shares, and those of the lowest frequencies, depend on the mesh.", "Tunnelling between branches is in the conductivity, and is left out of the shares of the heat and of the medians.", "Wavevectors q are in the reciprocal axes of the conventional cell.", "The remaining notes are on the crystal's structure and ground state.", "The gap in r²SCAN is typically 20 to 30% too narrow, by our tests."], "caution": "Some of these results are doubtful; see the notes after them.", "values": {"conductivity_W_per_m_K": 3.2, "conductivity_by_axis_W_per_m_K": {"a": 2.9, "b": 4.3, "c": 2.0}, "principal_conductivities_W_per_m_K": [1.8, 3.4, 4.3], "isotopically_pure_conductivity_W_per_m_K": 3.2, "conductivity_in_100_nm_grains_W_per_m_K": 2.4, "conductivity_by_axis_within_one_100_nm_grain_W_per_m_K": {"a": 2.3, "b": 3.3, "c": 1.4}, "frequency_below_which_heat_is_carried_in_100_nm_grains_cm-1": {"50%": 66, "90%": 221}, "percent_of_heat_by_the_lowest_three_branches_in_100_nm_grains": 69, "lattice_thermal_diffusivity_mm2_per_s": 1.3, "isochoric_heat_capacity_MJ_per_m3_K": 2.41, "heat_carriers": {"median_free_path_nm": 20, "median_speed_km_per_s": 2.7, "median_lifetime_ps": 7.0, "percent_of_heat_capacity_that_carries_half_the_heat": 0.81}, "heat_carriers_along_the_best_direction": {"median_speed_km_per_s": 2.4, "median_lifetime_ps": 6.7, "percent_of_heat_capacity_that_carries_half_the_heat": 0.55}, "heat_carriers_along_the_worst_direction": {"median_speed_km_per_s": 1.6, "median_lifetime_ps": 7.1, "percent_of_heat_capacity_that_carries_half_the_heat": 0.4}, "frequency_below_which_heat_is_carried_cm-1": {"50%": 52, "90%": 170}, "percent_of_heat_by_frequency_cm-1": {"0 to 50": 48, "50 to 100": 31, "100 to 150": 9, "150 to 200": 3, "200 to 250": 2, "250 to 300": 1, "300 to 350": 1, "over 350": 4}, "percent_of_heat_by_branch": {"1": 21, "2": 34, "3": 23, "4": 2, "5": 3, "6": 2, "7 to 30": 16}, "modes_that_carry_the_most_heat": [{"branch": 2, "at": "q = (0, 1/13, 0)", "equivalent_wavevectors": 2, "frequency_cm-1": 21, "speed_km_per_s": 3.3, "lifetime_ps": 130, "percent_of_heat": 4.6}, {"branch": 2, "at": "q = (0, 0, 1/9)", "equivalent_wavevectors": 2, "frequency_cm-1": 18, "speed_km_per_s": 3.1, "lifetime_ps": 120, "percent_of_heat": 3.4}, {"branch": 3, "at": "q = (1/9, 0, 0)", "equivalent_wavevectors": 2, "frequency_cm-1": 34, "speed_km_per_s": 5.6, "lifetime_ps": 23, "percent_of_heat": 2.4}, {"branch": 3, "at": "q = (0, 1/13, 1/9)", "equivalent_wavevectors": 4, "frequency_cm-1": 47, "speed_km_per_s": 5.5, "lifetime_ps": 13, "percent_of_heat": 2.1}, {"branch": 3, "at": "q = (0, 1/13, 0)", "equivalent_wavevectors": 2, "frequency_cm-1": 37, "speed_km_per_s": 5.7, "lifetime_ps": 17, "percent_of_heat": 1.9}, {"branch": 3, "at": "q = (1/9, 1/13, 0)", "equivalent_wavevectors": 4, "frequency_cm-1": 52, "speed_km_per_s": 5.8, "lifetime_ps": 10, "percent_of_heat": 1.9}, {"branch": 2, "at": "q = (1/9, 0, 0)", "equivalent_wavevectors": 2, "frequency_cm-1": 20, "speed_km_per_s": 3.1, "lifetime_ps": 54, "percent_of_heat": 1.7}, {"branch": 3, "at": "q = (0, 0, 1/9)", "equivalent_wavevectors": 2, "frequency_cm-1": 28, "speed_km_per_s": 5.3, "lifetime_ps": 18, "percent_of_heat": 1.5}], "heat_capacity_weighted_anharmonic_linewidth_percent_of_frequency": 6.1, "cubic_forces_at_classical_thermal_displacements_percent_of_harmonic": 24, "four_phonon_percent_of_heat_carrying_phonons_scattering": 9, "tunnelling_percent_of_conductivity": 14}, "structure": {"cell": {"a": 6.135, "b": 4.114, "c": 6.7, "beta": 105.23}, "sites": [["La", "2e", 0.0231, 0.25, 0.2475], ["In", "2e", 0.4919, 0.25, 0.6941], ["O", "2e", 0.1468, 0.25, 0.6531], ["O", "2e", 0.4504, 0.25, 0.3567], ["O", "2e", 0.8125, 0.25, 0.9005]], "relaxed_in": "r²SCAN", "starting_structure": "a calculated one from the Alexandria database"}, "ground_state": {"method": "r²SCAN", "program": "dft", "energy_above_hull_meV_per_atom": 82, "magnetic_order": "none"}, "notes_on_the_results": {"notes": ["The direction of the lowest principal value lies 19° from c.", "The conductivity would be 9% higher without four-phonon scattering, and unchanged in the relaxation-time approximation.", "Our own correction for the longest sound waves, which phono3py's mesh samples poorly, gives 12% of the conductivity.", "The grains' walls are taken to scatter every phonon. The conductivity in grains includes 0.44 W/(m K) of tunnelling, which was calculated again with the walls' scattering added to the modes' widths. The values by axis within one grain include tunnelling.", "Tunnelling isn't calculated again for the mean values without four-phonon scattering and with one isotope of each element, but is held at 0.44 W/(m K).", "By the fitted force constants, the lowest optical mode at Γ is 85 cm⁻¹, moving the atoms mostly along a, with 60% of its kinetic energy on La and 31% on In; and the lowest mode of the waves that double the cell, at q = (0, 0, 1/2), is 30 cm⁻¹, with 57% of its kinetic energy on In, 28% on La and 15% on O. Under 40 cm⁻¹ the fit can be off by tens of cm⁻¹, and can hide a weak instability. A mode can be low because its atoms are heavy, so these shares needn't show which atom is held most loosely.", "At 600 K its phonons are strongly damped. Heat then also shifts their frequencies, which is left out, and can change the value by a third or more.", "A separate calculation of its harmonic spectrum, by frozen waves, found no imaginary mode at its own wavevectors.", "The remaining notes are on the crystal's structure and ground state.", "The crystal lies 82 meV per atom above another structure of this formula, a measured one (COD 2013696) in space group Pnma."]}, "run_times": {"this_property": ["Drawing of randomly displaced supercells: 2 s on 4 vCPUs (AMD EPYC).", "r²SCAN single point, 124 runs: from 7 s (30 atoms, 4 k-points) to 21 s (30 atoms, 18 k-points) on 4 vCPUs (AMD EPYC), summing to 29 min.", "r²SCAN single point, 22 runs (50 atoms): from 6 s (2×2×2 k-mesh) to 16 s (9 k-points) on 16 vCPUs, summing to 3.6 min.", "r²SCAN DFPT permittivity and Born charges with their ground state (10 atoms, 54 k-points, further k-points of its own for the field's response): 14 s on 16 vCPUs (AMD EPYC).", "phono3py and FourPhonon, phonon Boltzmann transport with three-phonon scattering and randomly sampled four-phonon processes, after a fit of force constants to given forces (10 atoms, 1,053 three-phonon q-points): 7.2 min on 16 vCPUs (AMD EPYC).", "Together these used 4.9 vCPU-hours."]}}